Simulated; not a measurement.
{"formula": "Ir2CrAl", "space_group": "I4/mmm", "property": "magnetic moments under pressure", "method": {"name": "r²SCAN, from cells of slightly less and more volume with the shape and atoms relaxed, at 0 K", "program": "dft", "known_error": "In our tests of r²SCAN on three strongly magnetic metals, the net moment's fall with pressure was within 12% of the measured one in two of them, but three times too small in YFe₂, and in 29 crystals whose d ln m/d ln V was 1 or more, another meta-GGA found no magnetic order in half, and typically differed by a factor of two in the rest."}, "notes": ["The values leave out spin–orbit coupling.", "The remaining notes are on the crystal's structure and ground state.", "r²SCAN puts the magnetic metals Cr, Fe and Co too low in energy beside many of their compounds, so one that has been made can seem unstable, most of all where that element is among its competing phases.", "r²SCAN can give a metal moments that are too large, or that the real one lacks, and can choose the wrong order."], "structure": {"cell": {"a": 4.05, "c": 6.653}, "sites": [["Ir", "4d", 0, 0.5, 0.25], ["Cr", "2a", 0, 0, 0], ["Al", "2b", 0, 0, 0.5]], "relaxed_in": "r²SCAN", "starting_structure": "a calculated one from the Alexandria database"}, "values": {"log_moment_slope_with_log_volume": 1.07, "hydrostatic_bulk_modulus_GPa": 250}, "ground_state": {"method": "r²SCAN", "program": "dft", "energy_above_hull_meV_per_atom": 23, "magnetic_order": "antiferromagnetic"}, "notes_on_the_results": {"notes": ["With 2% less and more volume (steps of 0.02 in ln V), and the shape and atoms relaxed, in the same magnetic order, the pressure changes by +5.24 and −4.76 GPa, which is a bulk modulus of 250 GPa. Each 1% of volume changes a by 0.34% and c by 0.33%.", "The integral of the spin density's size, which is 0.74 μB per atom, changes by −2.12% when squeezed and by +2.18% when stretched, so d ln m/d ln V is 1.07."]}, "run_times": {"this_property": ["r²SCAN relaxation in a fixed cell, 7 runs (8 atoms, 800 k-points, spin-polarised): from 22 s (1 step) to 64 s (3 steps) on 16 vCPUs (Intel Xeon), summing to 5.4 min."]}}